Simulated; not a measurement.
{"formula": "Sr3Pd2Sn4", "space_group": "C2/m", "property": "Mössbauer parameters", "of": {"nucleus": "119Sn"}, "method": {"name": "r²SCAN", "program": "dft", "known_error": "In our tests its isomer shifts missed 27 measured ones by 0.12 mm/s on average, and its splittings were typically a quarter off, and too large for tin(II)."}, "notes": ["The parameters are for atoms at rest. Velocities are for the γ ray of 23.87 keV. The splitting has the sign of eQVzz, for the excited level's tabulated quadrupole moment Q of −132 mb (Stone, IAEA, INDC(NDS)-0833, 2021). A site's number counts its element's sites in the structure's order.", "The isomer shift is against CaSnO₃ or SnO₂, from the density at the nucleus by a straight line that is fitted to the measured shifts of 27 sites. How well it ranks similar crystals hasn't been tested.", "Spin–orbit coupling is left out, which can move the gradients at and beside Sn. In our tests it moved some heavy elements' by next to nothing, and Bi's in Bi₂Se₃ by over half."], "values": {"sites": {"Sn1": {"isomer_shift_mm_per_s": 1.96, "quadrupole_splitting_mm_per_s": 1.76, "Vzz_1e21_V_per_m2": -19.9, "asymmetry": 0.66, "Vzz_axis": "along b"}, "Sn2": {"isomer_shift_mm_per_s": 2.17, "quadrupole_splitting_mm_per_s": 1.3, "Vzz_1e21_V_per_m2": -15.5, "asymmetry": 0.29, "Vzz_axis": "towards a neighbouring Pd"}}, "mean_isomer_shift_mm_per_s": 2.07}, "structure": {"cell": {"a": 11.629, "b": 4.819, "c": 9.379, "beta": 111.91}, "sites": [["Sr", "2a", 0, 0, 0], ["Sr", "4i", 0.3217, 0, 0.3696], ["Pd", "4i", 0.4043, 0, 0.7315], ["Sn", "4i", 0.0216, 0, 0.35], ["Sn", "4i", 0.2598, 0, 0.9031]], "relaxed_in": "r²SCAN", "starting_structure": "a calculated one from the Alexandria database"}, "ground_state": {"method": "r²SCAN", "program": "dft", "energy_above_hull_meV_per_atom": 37, "magnetic_order": "none"}, "notes_on_the_results": {"notes": ["By Löwdin's projections, Sn1's valence shell holds 1.33 s and 2.87 p electrons, of which the p orbital along the axis of Vzz holds 1.12 electrons, and the two across it 0.87 each on average; Sn2's valence shell holds 1.39 s and 2.68 p electrons, of which the p orbital along the axis of Vzz holds 1.01 electrons, and the two across it 0.83 each on average. These counts move charge from anions to cations, so they compare only between sites with like neighbours, and to about 0.03 electron. In our tests such counts followed large changes of a gradient, but not always those of about 10%. In a few test crystals an s electron was worth about +3.6 mm/s of shift, and a p electron −0.4."]}, "run_times": {"this_property": ["r²SCAN single point with electric field gradients, 2 runs (9 atoms): 18 s (810 k-points) and 33 s (1,728 k-points) on 16 vCPUs (AMD EPYC).", "r²SCAN single point (9 atoms, 400 k-points): 17 s on 16 vCPUs (AMD EPYC).", "Together these used 18 vCPU-minutes."]}}